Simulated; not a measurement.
{"formula": "La4CoBiSb", "space_group": "Cmcm", "property": "relaxed structure and formation energy", "method": {"name": "r²SCAN+rVV10", "program": "dft"}, "notes": ["A learned potential took the relaxation's first steps, and DFT finished it. No distortion of lower symmetry was looked for, except any that an order of spins or orbitals brings, so the crystal may be unstable against one.", "The values with spin–orbit coupling rest on a further run, with no atom moved. All the others leave it out.", "The hull is built from a list of measured and predicted phases of these elements, in the same method. Most of those were relaxed by a learned potential and then loosely by DFT, which in a few left the potential's cell as it was.", "In our tests the cohesive energies of 22 transition metals missed by 0.4 eV per atom on average, and a compound carries its elements' errors in proportion.", "Without spin–orbit coupling, which lowers free atoms of Tl, Pb, Bi and Po, the cohesive energy is too high.", "The states at the Fermi level are averaged over about 0.1 eV.", "A label such as La1 counts that element's sites, in the structure's order.", "Our list of phases has no other structure of this formula, so none was compared.", "r²SCAN puts the magnetic metals Cr, Fe and Co too low in energy beside many of their compounds, so one that has been made can seem unstable, most of all where that element is among its competing phases. In our tests, the formation energies of CoSb, Co₂P, Zr₂Co, HfCo₂, FeGe, FeSi and Cr₃Si lay about 0.1 to 0.2 eV per atom above measured ones, but those of Pt's alloys with Cr or Fe (CrPt₃, FePt, FePt₃ and Fe₃Pt) lay about as far below."], "values": {"formation_energy_eV_per_atom": -0.834, "energy_above_hull_meV_per_atom": 33, "cohesive_energy_eV_per_atom": 4.73, "band_gap_eV": 0.0, "states_at_fermi_level_per_eV_per_atom": 0.73, "unenhanced_sommerfeld_coefficient_mJ_per_K2_per_mol_of_atoms": 1.72, "density_g_per_cm3": 7.19, "volume_Å3_per_atom": 31.19, "magnetic_order": "none", "formation_energy_with_spin_orbit_eV_per_atom": -0.826, "band_gap_with_spin_orbit_eV": 0.0, "states_at_fermi_level_with_spin_orbit_per_eV_per_atom": 0.73, "dimensions_of_bonding": 3, "is_polar": false, "nearest_neighbours_Å": {"La–Co": 2.48, "La–Sb": 3.31, "La–Bi": 3.33}, "neighbours": {"La1": "1 Co at 3.05 Å, 3 Sb (1 at 3.31 and 2 at 3.55 Å), 2 Bi at 3.54 Å and 4 La at 3.93 Å", "La2": "1 Co at 3.02 Å, 3 Bi (1 at 3.33 and 2 at 3.54 Å), 2 Sb at 3.54 Å and 4 La at 3.90 Å", "La3": "2 Co at 2.48 Å (180° apart), 8 La (4 at 3.51, 2 at 3.90 and 2 at 3.93 Å), 2 Sb at 3.53 Å and 2 Bi at 3.55 Å", "Co": "6 La (4 at 2.48, 1 at 3.02 and 1 at 3.05 Å) [octahedron, uneven bonds]", "Bi": "9 La (1 at 3.33, 4 at 3.54 and 4 at 3.55 Å)", "Sb": "9 La at 3.31 to 3.55 Å"}, "lowest_mixture_of_other_formulas": [{"formula": "La2Bi", "space_group": "I4/mmm", "share_of_atoms": 0.429, "formation_energy_eV_per_atom": -0.93, "structure_is_from": "the Materials Project"}, {"formula": "La2Sb", "space_group": "I4/mmm", "share_of_atoms": 0.429, "formation_energy_eV_per_atom": -1.091, "structure_is_from": "the Materials Project"}, {"formula": "Co", "share_of_atoms": 0.143}], "energy_above_that_mixture_meV_per_atom": 33}, "structure": {"cell": {"a": 7.011, "b": 17.761, "c": 7.013}, "sites": [["La", "4c", 0, 0.0781, 0.25], ["La", "4c", 0, 0.4197, 0.25], ["La", "8d", 0.25, 0.25, 0], ["Co", "4c", 0, 0.2497, 0.25], ["Bi", "4c", 0, 0.6071, 0.25], ["Sb", "4c", 0, 0.8914, 0.25]], "relaxed_in": "r²SCAN+rVV10", "before_relaxation": {"source": "a calculated one from the Alexandria database", "space_group": "Cmcm", "cell": {"a": 7.108, "b": 17.697, "c": 7.113}, "sites": [["La", "4c", 0, 0.0776, 0.25], ["La", "4c", 0, 0.4196, 0.25], ["La", "8d", 0.25, 0.25, 0], ["Co", "4c", 0, 0.2495, 0.25], ["Bi", "4c", 0, 0.6079, 0.25], ["Sb", "4c", 0, 0.8902, 0.25]]}}, "notes_on_the_results": {"notes": ["The formation energy is relative to double hcp La, ferromagnetic fcc Co (lower in r²SCAN+rVV10 than its usual form), rhombohedral Bi and rhombohedral Sb.", "No lower state came from starting with parallel or opposed spins. The first, coarse run had moments, which died in the relaxation."], "on_the_method": {"known_error": "On compounds with a large volume per atom in our tests, it missed measured formation enthalpies by 0.06 eV per atom and volumes by 1.7% on average. Its competing phases and elements may have used any of our builds. Put on one zero, their energies agreed within 0.13 meV per atom in nine of ten, but about one magnetic run in fifty ended in another state."}}, "run_times": {"relaxation_and_ground_state": ["The learned potential PET-OMat, first guess at the structure, which DFT may not use (14 atoms): 7 s on 4 vCPUs (Intel Xeon).", "r²SCAN+rVV10 single point (14 atoms, 24 k-points, spin-polarised): 53 s on 4 vCPUs (Intel Xeon).", "r²SCAN+rVV10 single point, 10 runs: from 10 s (14 atoms, 120 k-points, light settings) to 42 s (28 atoms, 60 k-points, spin-polarised, light settings) on 16 vCPUs (AMD EPYC), summing to 3.9 min.", "r²SCAN+rVV10 relaxation (14 atoms, 120 k-points, spin-polarised, 5 steps): 39 s on 16 vCPUs (AMD EPYC).", "r²SCAN+rVV10 single point with band energies (14 atoms, 120 k-points, bands at 110 k-points): 35 s on 16 vCPUs (AMD EPYC).", "r²SCAN+rVV10 single point with density of states (14 atoms, 48 k-points, 384-point k-mesh for the density of states): 24 s on 16 vCPUs (AMD EPYC).", "r²SCAN+rVV10+SOC single point with density of states (14 atoms, 48 k-points, 384-point k-mesh for the density of states): 75 s on 16 vCPUs (AMD EPYC).", "Together these used 1.9 vCPU-hours."]}}